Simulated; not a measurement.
{"formula": "Sr2La2O5", "space_group": "Cmce", "property": "band gap under pressure", "method": {"name": "r²SCAN, from cells of slightly less and more volume with the shape and atoms relaxed, at 0 K", "program": "dft", "known_error": "In our tests of r²SCAN on nine mostly stiff crystals without moments, the gap's dE/d ln V was on average 1.0 eV from the measured one and its dE/dP 7 meV per GPa, though a soft crystal's error per GPa can be many times that."}, "notes": ["The remaining notes are on the crystal's structure and ground state.", "The gap in r²SCAN is typically 20 to 30% too narrow, by our tests."], "caution": "Some of these results are doubtful; see the notes after them.", "values": {"gap_slope_with_pressure_meV_per_GPa": 7.8, "gap_slope_with_log_volume_eV": -0.86, "least_direct_gap_slope_with_log_volume_eV": -0.95, "hydrostatic_bulk_modulus_GPa": 109}, "structure": {"cell": {"a": 12.277, "b": 6.821, "c": 6.858}, "sites": [["Sr", "8d", 0.2063, 0, 0], ["La", "8f", 0, 0.1673, 0.667], ["O", "4a", 0, 0, 0], ["O", "16g", 0.13, 0.1585, 0.3481]], "relaxed_in": "r²SCAN", "starting_structure": "a calculated one from the Alexandria database"}, "ground_state": {"method": "r²SCAN", "program": "dft", "energy_above_hull_meV_per_atom": 60, "band_gap_eV": 3.92, "magnetic_order": "none"}, "notes_on_the_results": {"notes": ["With 2% less and more volume (steps of 0.02 in ln V), and the shape and atoms relaxed, the pressure changes by +2.29 and −2.08 GPa, which is a bulk modulus of 109 GPa. Each 1% of volume changes a by 0.29%, b by 0.36% and c by 0.35%.", "The r²SCAN gap changes by +18 meV when squeezed and by −16 meV when stretched, so dE/d ln V is −0.86 eV and dE/dP is 7.8 meV per GPa.", "The least direct gap changes by +21 meV when squeezed and by −17 meV when stretched, so its dE/d ln V is −0.95 eV and its dE/dP is 8.7 meV per GPa.", "A slope of under 1 eV in the volume is within the method's error, so even its sign is unsure."]}, "run_times": {"this_property": ["r²SCAN relaxation in a fixed cell, 6 runs (18 atoms, 144 k-points): from 9 s (1 step) to 22 s (5 steps) on 16 vCPUs (AMD EPYC), summing to 92 s.", "r²SCAN single point with band energies, 3 runs (18 atoms, 36 k-points, bands at 39 k-points): 7 to 9 s each on 16 vCPUs (AMD EPYC), summing to 23 s.", "Together these used 31 vCPU-minutes."]}}